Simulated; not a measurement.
{"formula": "Sc4Ag3", "space_group": "I4/mmm", "property": "relaxed structure and formation energy", "method": {"name": "r²SCAN", "program": "dft", "known_error": "On alloys and other crystals with few anions or none in our tests, it missed measured formation enthalpies by 0.05 eV per atom and volumes by 1.5% on average. Its competing phases and elements may have used any of our builds. Put on one zero, their energies agreed within 0.13 meV per atom in nine of ten, but about one magnetic run in fifty ended in another state."}, "notes": ["A learned potential took the relaxation's first steps, and DFT finished it. No distortion of lower symmetry was looked for, except any that an order of spins or orbitals brings, so the crystal may be unstable against one.", "The hull is built from a list of measured and predicted phases of these elements, in the same method. Most of those were relaxed by a learned potential and then loosely by DFT, which in a few left the potential's cell as it was.", "In our tests the cohesive energies of 22 transition metals missed by 0.4 eV per atom on average, and a compound carries its elements' errors in proportion.", "The states at the Fermi level are averaged over about 0.1 eV.", "A label such as Sc1 counts that element's sites, in the structure's order.", "The formation energy is relative to hcp Sc (ferromagnetic in r²SCAN, unlike the real metal; the moments lower that metal by about 40 meV per Sc atom) and fcc Ag.", "Our list of phases has no other structure of this formula, so none was compared.", "r²SCAN can give a metal moments that are too large, or that the real one lacks, and can choose the wrong order."], "caution": "Some of these results are doubtful; see the notes after them.", "values": {"formation_energy_eV_per_atom": -0.189, "energy_above_hull_meV_per_atom": 47, "cohesive_energy_eV_per_atom": 3.72, "band_gap_eV": 0.0, "states_at_fermi_level_per_eV_per_atom": 0.58, "unenhanced_sommerfeld_coefficient_mJ_per_K2_per_mol_of_atoms": 1.37, "density_g_per_cm3": 5.74, "volume_Å3_per_atom": 20.81, "magnetic_order": "ferromagnetic", "kind_of_order_is_decided_in_this_method": false, "net_moment_μB_per_formula_unit": 2.9, "dimensions_of_bonding": 3, "is_polar": false, "nearest_neighbours_Å": {"Sc–Ag": 2.87}, "neighbours": {"Sc1": "5 Ag (4 at 2.87 and 1 at 3.02 Å) and 8 Sc (4 at 3.22 and 4 at 3.49 Å)", "Sc2": "5 Ag (4 at 2.98 and 1 at 3.54 Å) and 9 Sc (4 at 3.22, 1 at 3.35 and 4 at 3.49 Å)", "Ag1": "8 Sc at 2.98 Å and 4 Ag at 3.49 Å", "Ag2": "6 Sc (4 at 2.87, 1 at 3.02 and 1 at 3.54 Å) and 4 Ag at 2.92 Å [4 more Ag at 3.49 Å]"}, "lowest_mixture_of_other_formulas": [{"formula": "ScAg", "space_group": "Pm-3m", "share_of_atoms": 0.571, "formation_energy_eV_per_atom": -0.266, "structure_is_from": "the Materials Project"}, {"formula": "Sc2Ag", "space_group": "Fd-3m", "share_of_atoms": 0.429, "formation_energy_eV_per_atom": -0.195, "structure_is_from": "Alexandria"}], "energy_above_that_mixture_meV_per_atom": 47}, "structure": {"cell": {"a": 3.487, "c": 23.963}, "sites": [["Sc", "4e", 0, 0, 0.1566], ["Sc", "4e", 0, 0, 0.4301], ["Ag", "2a", 0, 0, 0], ["Ag", "4e", 0, 0, 0.2825]], "relaxed_in": "r²SCAN", "before_relaxation": {"source": "a calculated one from the Alexandria database", "space_group": "I4/mmm", "cell": {"a": 3.499, "c": 24.178}, "sites": [["Sc", "4e", 0, 0, 0.1553], ["Sc", "4e", 0, 0, 0.4306], ["Ag", "2a", 0, 0, 0], ["Ag", "4e", 0, 0, 0.2827]]}}, "notes_on_the_results": {"notes": ["The magnetic order is undecided, since the lowest states are too close to rank with confidence."]}, "run_times": {"relaxation_and_ground_state": ["The learned potential PET-MAD, first guess at the structure, which DFT may not use (7 atoms): 14 s on 4 vCPUs (AMD EPYC).", "r²SCAN single point, 14 runs: from 7 s (7 atoms, 288 k-points, light settings) to 38 s (14 atoms, 144 k-points, spin-polarised, light settings) on 4 vCPUs, summing to 5.3 min.", "r²SCAN single point, 3 runs (14 atoms, spin-polarised): from 19 s to 27 s (both of those: 196 k-points, light settings) on 16 vCPUs (AMD EPYC), summing to 68 s.", "r²SCAN relaxation, 2 runs (7 atoms, 256 k-points, spin-polarised): 9 s (2 steps) and 10 s (6 steps) on 16 vCPUs (AMD EPYC).", "r²SCAN single point, 6 runs (14 atoms, spin-polarised, light settings): from 27 s (144 k-points) to 1.9 min (196 k-points) on 16 vCPUs (AMD EPYC), summing to 5.3 min.", "r²SCAN single point (7 atoms, 288 k-points, spin-polarised, light settings): 65 s on 4 vCPUs (AMD EPYC).", "r²SCAN single point with band energies (7 atoms, 784 k-points, bands at 157 k-points, spin-polarised): 13 s on 16 vCPUs (AMD EPYC).", "Together these used 2.3 vCPU-hours."]}}